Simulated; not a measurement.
{"formula": "MnNp2N3", "space_group": "Immm", "property": "optical response and colour of a metal", "method": {"name": "r²SCAN", "program": "dft", "known_error": "In our tests on 21 metals, its reflectance near 633 nm missed the measured one by 4 percentage points in the median, but by 19 to 28 in copper, TiN and AuAl₂, and in an earlier test by 38 in VN."}, "notes": ["The spectrum is that of independent particles, without local fields or spin–orbit coupling. The free electrons' damping isn't calculated, but taken as 0.1 eV. The transitions between bands are smeared by 0.1 eV, and their lifetimes, which would smooth peaks and dips, are left out.", "A reflectance is a flat surface's at normal incidence, and the colour is that of its mirror reflection in daylight. They and ε are means over polarisations. The film is free-standing and has that mean ε, and the sunlight is AM1.5G. The sphere is far smaller than the wavelength, and a value for a range is a mean over photon energy.", "These are the figures of the magnetic order that is given, and can change much with that order. The plasma energy and colour can be far off if the moments are false. Correlation, which makes the electrons of a narrow f band heavier, is left out, so the real plasma energies are probably lower. r²SCAN misplaces the f levels of Np, so the transitions from or to them are unreliable.", "The remaining notes are on the crystal's structure and ground state.", "A partly filled 5f shell has several states in r²SCAN, and a calculation can end in one that is up to 0.1 eV per atom above the lowest, with another gap and another ranking of the magnetic orders. In our tests, r²SCAN's volumes for metals with moments on uranium, plutonium or americium ran from 6% too small to 15% too large.", "The ground state's moments on neptunium are the spins alone, without the orbital moments that spin–orbit coupling brings. The real moments on neptunium, and their order, may be quite different, and in many such metals they vanish.", "DFT can miss strong correlation in the 5f bands of neptunium, so the real states at the Fermi level may be quite different.", "r²SCAN can give a metal moments that are too large, or that the real one lacks, and can choose the wrong order."], "caution": "Some of these results are doubtful; see the notes after them.", "values": {"unscreened_plasma_energy_of_free_electrons_eV": null, "polarisation_of_plasmon_and_onset": "none, as they are those of the mean ε", "lowest_plasmon_eV": null, "interband_onset_eV": null, "reflectance_percent": {"450 nm": 35, "550 nm": 35, "633 nm": 37, "650 nm": 38}, "permittivity_at_633_nm": {"ε1": 5.1, "ε2": 10}, "interband_ε2": {"0.5 eV": 25, "0.75 eV": 17, "1 eV": 16, "1.25 eV": 16, "1.5 eV": 15, "2 eV": 9.7, "3 eV": 9.0, "5 eV": 9.3}, "colour_CIELAB": {"L*": 66, "a*": 1, "b*": 1, "C*": 1}, "sunlight_absorbed_by_an_opaque_piece_percent": 59, "daylight_through_a_10_nm_film_percent": 43, "width_of_hyperbolic_range_eV": 0.0, "absorption_of_a_small_sphere_in_water_um2_per_um3": {"400 to 700 nm": 13, "700 to 1350 nm": 6.0}, "mean_interband_ε2_from_800_to_2500_nm": 17}, "structure": {"cell": {"a": 3.373, "b": 3.786, "c": 12.294}, "sites": [["Mn", "2a", 0, 0, 0], ["Np", "4i", 0, 0, 0.3535], ["N", "2d", 0.5, 0, 0.5], ["N", "4i", 0, 0, 0.1655]], "relaxed_in": "r²SCAN", "starting_structure": "a calculated one, made by putting other elements into a structure from the Materials Project or the Crystallography Open Database and relaxing it with the learned potential PET-OMat"}, "ground_state": {"method": "r²SCAN", "program": "dft", "energy_above_hull_meV_per_atom": 0, "magnetic_order": "ferrimagnetic"}, "notes_on_the_results": {"notes": ["In this method it is a semimetal, whose few free carriers depend on how the Fermi level is smeared. Their plasma energy comes out about 1.4 eV (1.6 along a, 1.4 along b and 1.3 along c), which is too rough to count as a value, and the plasmon gets none either.", "Up to 8 eV, the mean ε₂ of the transitions between bands has a local peak of 9.7 at 4.9 eV. It is already over 1 at 0.3 eV, the lowest energy that is looked at, so no onset is given.", "At 633 nm, by axis, ε is 2.7 + 14i along a, 4.0 + 7.4i along b and 8.6 + 8.7i along c. Depending on the polarisation, it reflects 45% along a, 31% along b and 34% along c, a contrast of 14 points.", "The absorption of a small sphere of it in water has no strong, clear peak between 0.5 and 5 eV, but rises to 39 μm² per μm³ by 5 eV. The sphere's plasmon needs ε₁ near −3.5 and a small ε₂.", "From 0.3 eV, the lowest energy that is looked at, to 0.55 eV, ε₁ is negative for one polarisation and positive for another, and that is the widest of several such stretches. But to count as hyperbolic it has to be larger in size than ε₂ in both, and no such range is 0.05 eV wide. Within that stretch it comes nearest at 0.44 eV, where ε is 8.8 + 34i along a, 9.3 + 21i along b and −3.7 + 37i along c.", "The remaining notes are on the crystal's structure and ground state.", "Spin–orbit coupling takes the ground state's density of states at the Fermi level from 0.30 to 0.39 per eV per atom."]}, "run_times": {"this_property": ["r²SCAN single point with independent-particle optics (6 atoms, 1,125 k-points, 55 empty bands, k·p interpolation between the k-points, spin-polarised): 37 min on 4 vCPUs (AMD EPYC)."]}}